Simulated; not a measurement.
{"title": "H• breaking the C–Si back bond of (*Si)₃CH, from the C side, on 4H-SiC(000-1), with one H on each top C atom", "sort": "a radical's attack on a back bond", "process": "chemical etching, by neutral molecules or atoms in a vacuum, with no ions, light or solvent", "equation": "(*Si)₃CH + H(g) → (*Si)₂CH₂ + *Si•", "notation": "A star marks an atom that is bound to the rest of the solid, a dot a dangling bond, and (g) one molecule or atom in the gas.", "surface": "4H-SiC(000-1), with one H on each top C atom.", "molecules": ["H, hydrogen atom"], "series": [{"series": "A radical breaks one of a surface atom's bonds (the etchant: H; the atom's end groups: H; the atom's bonds to the solid: 3; the atom that the radical attacks: the reacting one; the kind of bond: one to the solid)", "what_changes": "the surface and its site, and where an atom has unlike bonds the one that breaks", "here": "4H-SiC(000-1), with one H on each top C atom; site 1; (*Si)₃CH; bond to *Si (a back bond)"}, {"series": "A radical breaks one of a surface atom's bonds (the etchant: H; the surface: 4H-SiC(000-1), with one H on each top C atom; the site: 1; the atom's end groups at first: H; the atom that the radical attacks: the reacting one; the kind of bond: one to the solid; the earlier steps' gas: H₂)", "what_changes": "the number of earlier steps on that atom", "here": "0, (*Si)₃CH, bond to *Si (a back bond)"}], "method": {"slab": "The slab was cut from the bulk crystal, with 4 bilayers and an H-capped back. The lowest bilayer and its H are held. For this record DFT relaxed all but the 36 held atoms of the slab's 120 (Si₄₈C₄₈H₂₄), in a periodic cell of 10.65 by 10.65 Å at 120° (0.98 nm²) that is 25 Å high. The cell's sides and the held atoms' places were set beforehand, with our DFT code, another plane-wave PAW code.", "dft": "Plane-wave PAW DFT in VASP 6.6.1, with a cutoff of 500 eV, the Γ point alone, Gaussian smearing of 0.01 eV and a dipole correction. Each gas is one molecule in a box, at the same cutoff. The PAW datasets are VASP's C_GW_new, H_GW and Si, whose projectors are applied in real space on slabs. Structures were converged on r²SCAN+rVV10's own forces, to 0.03 eV/Å unless a doubt says otherwise, by our optimiser, in which a learned potential only chooses the next point. Each energy is then a single point from a fresh start, with its total moment held at a whole number. Where a closed shell on a slab had orbitals that polarise easily, or a narrow gap, a start with opposed moments was tried too, and a triplet if that won, if the gap was narrow or, in r²SCAN+rVV10, if one atom had filled and empty levels close together. A molecule with a small gap was tried at other total moments. Other methods began from r²SCAN+rVV10's moments, and on a slab kept an open shell's total. The lowest state is given, and that search can miss a lower one. The values in HSE06-D3(BJ), rev-vdW-DF2 and RPBE are such single points on r²SCAN+rVV10's structures, and not those methods' own minima or saddles. RPBE has no dispersion term, so can put a state that dispersion binds, as it does a large adsorbed molecule, far too high. Short launches in RPBE start each run, seed its spins, and print the charges of r²SCAN+rVV10's orbitals, which they then hold still. Their energies and forces, of which VASP can warn, aren't used. HSE06's exact exchange is on VASP's coarser grid (PRECFOCK = Fast), which by an estimate puts about 1% of such cases off by 0.02 to 0.05 eV, or over 10% of a small value.", "search": "Paths were searched with the potential PET-MAD (PET-MAD-S 1.6, learned from r²SCAN without spin), with D3(BJ) added. From 3 choices of reacting atoms it relaxed 80 poses with the bonds half made, tried to climb from 2 of them to saddles, and drove the bonds from 26 other starts, and found 0 paths. 2 of the lowest paths were then tried in DFT. The record gives one that runs downhill from the gas if there is one, and otherwise the lowest, preferring those without side reactions. Each saddle has a negative curvature in DFT, and was followed down on both sides. A lower path, or another reaction altogether, may exist. Any barrier between the gas and the path's start wasn't searched for in DFT. Beside those counts, a second search from 22 new starts, with another learned potential, offered DFT two further paths. The path that is given came from it. Paths that begin after some other reaction were refused. The lowest product was also sought by a second search, from new starts. Products with no other broken bond were also sought from every side of the bond. In a further try DFT led the etchant to the bond along 5 open lines, which PET-MAD had helped to choose. On a line, one of the etchant's atoms was held near points 0.2 Å apart while the rest relaxed roughly, and was then let go. Saddles were sought freely from the humps of any line that ended as asked. Of 5 starts, 2 gave the step's new bonds with no other change, and 1 took the etchant to another atom or bond. That gave no sound path that is over 0.1 eV lower.", "clusters": "A value “on a cluster” is the slab's in HSE06-D3(BJ), plus the named method's less HSE06-D3(BJ)'s on C4H17Si3, which is cut from each structure around the reacting atoms, with H on its 13 cut bonds. A gas is its own cluster. Those runs are PySCF's, all-electron and scalar-relativistic (X2C), with density fitting and no counterpoise correction. The functionals are in x2c-TZVPPall with added diffuse functions, and the VV10 and rVV10 terms are evaluated on densities that were converged without them. CCSD(T) is on restricted Hartree–Fock orbitals in x2c-TZVPPall, with a frozen core, and without the empty natural orbitals that MP2 and HSE06 hardly fill. MP2 adds those orbitals and the step to x2c-QZVPPall with diffuse functions, without extrapolating. Whatever the cluster leaves out, such as most of a molecule's binding by dispersion, stays the hybrid's. As a test of the cut, the change from r²SCAN+rVV10 to HSE06-D3(BJ) in the barrier differs by 0.00 eV between cluster and slab, or 0% of that value. In six steps of deposition, ωB97M-V's values on a cluster lay a mean 0.07 eV (6%) from its values on the whole slab in our DFT code, mostly binding more, and 0.19 eV (25%) for one adsorption.", "zero_point_terms": "They are harmonic, from the vibrations of 11 atoms at and around the reacting bonds, with all the others held. DFT's are from central differences of 0.03 Å, which soften the turning of an X–H, so that a free H₂'s or HF's reads up to about 200i cm⁻¹. "}, "known_errors": ["For five abstractions of H from silanes and germane by H or Br atoms in the gas, whose measured activation energies are 0.03 to 0.22 eV, r²SCAN+rVV10 and HSE06-D3(BJ) gave no barrier, and CCSD(T) on r²SCAN+rVV10's paths was 67% too low, so all missed our mark. The highest step of one atom's removal didn't predict the measured activation energies of eight whole etches of Si and SiO₂, and missed our mark. Three of those, all by halogens or their atoms, had a stage for which no path to a stable product was found, and the other five were off by 0.8 eV on average (about 80%). These checks, and any counts of repeated searches, are from calculations in our DFT code, another code. The quickest 26 of 28 steps that were searched afresh in both codes had the same sort of outcome, though in one a search found only a part of the path. Their r²SCAN+rVV10 barriers and other energies differed by a mean 0.018 eV (under 2%), and by at most 0.05 eV but for two reaction energies (0.13 and 0.28 eV), whose searches probably found different products. The other 2 weren't compared.", "In a random 44 steps with a whole barrier, a harder search from another seed moved that by a mean 0.04 eV (3%), and lowered no highest saddle by over 0.05 eV, but in two it found only a barrier 0.3 or 0.5 eV (5 or 48%) higher. Of eight with a partial or stray path, it lowered one by 1.05 eV (75% of those barriers' mean). Of 11 with no barrier, it gave a saddle in one. ", "Energies are electronic ones, extrapolated to no smearing, with no zero-point, thermal or entropy terms and no spin–orbit coupling. They hold for this slab and coverage, and the slab's size wasn't varied for this case.", "A radical's barrier depends on the side from which it comes, and even a harder search can miss the best side. "], "doubts": ["Semilocal DFT spreads an unpaired electron too widely, which usually lowers a radical's barriers, and can remove them.", "Some of these results are doubtful; see the notes after them."], "reacting_bonds": {"mechanism_searched": "The radical binds to the reacting C atom, and the bond parts. An attack on the bond's other atom is another step.", "site_and_mechanism": "directly", "bonds_to_form": ["C85–H121"], "bonds_to_break": ["C85–Si83"]}, "outcome": "One saddle was found on the path.", "values": [{"quantity": "barrier", "definition": "The energy of the saddle less that of the path's start. That minimum lies above the reactants apart in ωB97M-V on a cluster, so there the rise from the gas is larger.", "eV": {"r²SCAN+rVV10": 1.11, "CCSD(T) on a cluster": 1.38, "HSE06-D3(BJ)": 1.17, "rev-vdW-DF2": 0.92, "RPBE": 0.99, "ωB97M-V on a cluster": 1.29}, "agreement": "The slab's 3 methods with dispersion span 0.25 eV, or 23% of r²SCAN+rVV10's value.", "zero_point_term_to_add_eV": {"r²SCAN+rVV10": 0.02}}, {"quantity": "saddle's energy from the gas", "definition": "The energy of the saddle less that of the reactants apart. It's negative where the saddle lies below the gas's level.", "eV": {"r²SCAN+rVV10": 1.03, "CCSD(T) on a cluster": 1.37, "HSE06-D3(BJ)": 1.14, "rev-vdW-DF2": 0.83, "RPBE": 1.07, "ωB97M-V on a cluster": 1.33}, "agreement": "The slab's 3 methods with dispersion agree on the sign, and span 0.31 eV, or 30% of r²SCAN+rVV10's value. RPBE, without dispersion, has the same sign as r²SCAN+rVV10.", "zero_point_term_to_add_eV": {"r²SCAN+rVV10": 0.05}}, {"quantity": "reverse barrier", "definition": "The energy of the saddle less that of the path's end.", "eV": {"r²SCAN+rVV10": 0.65, "CCSD(T) on a cluster": 0.74, "HSE06-D3(BJ)": 0.69, "rev-vdW-DF2": 0.61, "RPBE": 0.66, "ωB97M-V on a cluster": 0.74}, "agreement": "The slab's 3 methods with dispersion span 0.08 eV, or 12% of r²SCAN+rVV10's value.", "zero_point_term_to_add_eV": {"r²SCAN+rVV10": -0.22}}, {"quantity": "largest rise", "definition": "Each method's own largest rise from one state to a later one, between the reactants and the products, among the states that it calculated. In r²SCAN+rVV10 it's from the path's start to the saddle.", "eV": {"r²SCAN+rVV10": 1.11, "CCSD(T) on a cluster": 1.38, "HSE06-D3(BJ)": 1.17, "rev-vdW-DF2": 0.92, "RPBE": 1.07, "ωB97M-V on a cluster": 1.33}, "agreement": "The slab's 3 methods with dispersion span 0.25 eV, or 23% of r²SCAN+rVV10's value.", "zero_point_term_to_add_eV": {"r²SCAN+rVV10": 0.02}}, {"quantity": "adsorption energy", "definition": "The energy of the path's start less that of the reactants apart. It's negative where the gas binds, before it reacts. Only places near the reacting sites were searched.", "eV": {"r²SCAN+rVV10": -0.08, "CCSD(T) on a cluster": -0.01, "HSE06-D3(BJ)": -0.03, "rev-vdW-DF2": -0.09, "RPBE": 0.08, "ωB97M-V on a cluster": 0.04}, "agreement": "The slab's 3 methods with dispersion agree on the sign, and span 0.06 eV. RPBE, without dispersion, has the opposite sign to r²SCAN+rVV10. ωB97M-V on a cluster has the opposite sign to r²SCAN+rVV10.", "zero_point_term_to_add_eV": {"r²SCAN+rVV10": 0.02}}, {"quantity": "reaction energy", "definition": "The energy of the path's end less that of the reactants apart. It's negative where the step releases energy. The product is the minimum in which this path ends, and may not be the lowest.", "eV": {"r²SCAN+rVV10": 0.38, "CCSD(T) on a cluster": 0.63, "HSE06-D3(BJ)": 0.44, "rev-vdW-DF2": 0.22, "RPBE": 0.41, "ωB97M-V on a cluster": 0.59}, "agreement": "The slab's 3 methods with dispersion agree on the sign, and span 0.22 eV, or 58% of r²SCAN+rVV10's value. RPBE, without dispersion, has the same sign as r²SCAN+rVV10.", "zero_point_term_to_add_eV": {"r²SCAN+rVV10": 0.27}}], "rate_constants": {"about": "log₁₀ of rates in s⁻¹ over one saddle at one site, by harmonic transition-state theory. Each takes its method's energies, and r²SCAN+rVV10's quantum vibrations of the atoms that the zero-point terms cover, with those under 50 cm⁻¹ raised to that. The spread is that of the methods with dispersion. It isn't the whole error, since tunnelling, other paths, anharmonic motion and the other atoms' entropy are left out. None is given where a barrier is too low for the theory, or from a molecule that the method binds by under 3kT. They haven't been checked against measurements, and aren't rates of growth or etching.", "tables": [{"of": "From the gas over the saddle. It's for a free site and an ideal gas at 1 Torr, and holds while adsorbed molecules mostly desorb again. None is given where they would mostly fill the site.", "rates": [{"celsius": 25, "log10_per_second": {"r²SCAN+rVV10": -12.8, "CCSD(T) on a cluster": -18.5, "HSE06-D3(BJ)": -14.5, "rev-vdW-DF2": -9.3, "RPBE": -13.4, "ωB97M-V on a cluster": -17.8}, "spread_in_decades": 9.2}, {"celsius": 250, "log10_per_second": {"r²SCAN+rVV10": -5.1, "CCSD(T) on a cluster": -8.3, "HSE06-D3(BJ)": -6.1, "rev-vdW-DF2": -3.1, "RPBE": -5.4, "ωB97M-V on a cluster": -7.9}, "spread_in_decades": 5.2}, {"celsius": 600, "log10_per_second": {"r²SCAN+rVV10": -1.0, "CCSD(T) on a cluster": -2.9, "HSE06-D3(BJ)": -1.6, "rev-vdW-DF2": 0.2, "RPBE": -1.2, "ωB97M-V on a cluster": -2.7}, "spread_in_decades": 3.1}]}, {"of": "Backwards from the path's end over the saddle.", "rates": [{"celsius": 25, "log10_per_second": {"r²SCAN+rVV10": 5.4, "CCSD(T) on a cluster": 3.9, "HSE06-D3(BJ)": 4.8, "rev-vdW-DF2": 6.2, "RPBE": 5.4, "ωB97M-V on a cluster": 4.0}, "spread_in_decades": 2.3}, {"celsius": 250, "log10_per_second": {"r²SCAN+rVV10": 8.8, "CCSD(T) on a cluster": 8.0, "HSE06-D3(BJ)": 8.4, "rev-vdW-DF2": 9.3, "RPBE": 8.8, "ωB97M-V on a cluster": 8.0}, "spread_in_decades": 1.3}, {"celsius": 600, "log10_per_second": {"r²SCAN+rVV10": 10.7, "CCSD(T) on a cluster": 10.2, "HSE06-D3(BJ)": 10.5, "rev-vdW-DF2": 11.0, "RPBE": 10.7, "ωB97M-V on a cluster": 10.2}, "spread_in_decades": 0.8}]}]}, "notes": ["A separate search over sites and conformers found no product of this equation alone that lies more than 0.05 eV below this path's."], "states": {"about": "All of these are r²SCAN+rVV10's, unless a key names another method. An atom's number is its place in the cell, and a bonded neighbour is any atom within about 1.3 times the sum of the covalent radii, which at a saddle can be a mere contact. Energies count from the surface before the step, with any arriving gas far away. An imaginary wavenumber is from DFT's curvature along a direction that the optimiser's model gave, so its size is roughly a lower limit. Stiff vibrations are the harmonic ones above 1300 cm⁻¹, of the atoms around the reacting bonds alone. An atom's moment is that within its Voronoi cell. A slab's gap and edges are those of the whole thin slab at its k-points, surface states and underside included, so they aren't the material's own. The dipole is the whole cell's, and is positive where its positive end is on top. Bader's charges are from VASP's smooth valence density, in basins that critic2 found, and in tests lay up to 0.23 e from those of our DFT code (about 6% of Si's, and 10% of H's). ", "in_order": [{"state": "the surface before the step", "is": "a minimum", "lengths_Å": {"C85–Si83": 1.87}, "stiff_vibrations_per_cm": [2985, 2985, 2987], "bonded_neighbours_Å": {"Si83": "C86 1.87, C85 1.87, C95 1.87, C71 1.89", "C85": "H109 1.10, Si82 1.87, Si73 1.87, Si83 1.87"}, "bader_charges_e": {"Si83": 2.78, "C85": -2.1}, "gap_eV": {"r²SCAN+rVV10": 2.93, "HSE06-D3(BJ)": 3.52}, "band_edges_from_the_vacuum_eV": {"r²SCAN+rVV10": {"highest_filled": -4.08, "lowest_empty": -1.15}, "HSE06-D3(BJ)": {"highest_filled": -4.48, "lowest_empty": -0.96}}, "dipole_e_Å": 1.14}, {"state": "the arriving gas", "is": "an atom of H", "bonded_neighbours_Å": {"H121": "none"}, "bader_charges_e": {"H121": 0.0}, "moments_muB": {"molecule": 1.0, "H121": 1.0}}, {"state": "the path's start", "is": "a minimum", "energy_eV": -0.08, "lengths_Å": {"C85–H121": 3.13, "C85–Si83": 1.87}, "stiff_vibrations_per_cm": [2961, 2963, 2968], "bonded_neighbours_Å": {"Si83": "C95 1.87, C86 1.87, C85 1.87, C71 1.89", "C85": "H109 1.10, Si82 1.87, Si73 1.87, Si83 1.87", "H121": "none"}, "bader_charges_e": {"Si83": 2.78, "C85": -2.1, "H121": -0.01}, "moments_muB": {"cell": 1.0, "H121": 0.91}, "gap_eV": {"r²SCAN+rVV10": 1.2, "HSE06-D3(BJ)": 2.66}, "dipole_e_Å": 1.1}, {"state": "the saddle", "is": "a saddle", "energy_eV": 1.03, "lengths_Å": {"C85–H121": 1.28, "C85–Si83": 2.04}, "angles_deg": {"Si83–C85–H121": 66}, "imaginary_wavenumber_per_cm": 736, "stiff_vibrations_per_cm": [1522, 2413, 2992, 2992], "bonded_neighbours_Å": {"Si83": "C86 1.86, C95 1.86, C71 1.89, C85 2.04", "C85": "H109 1.14, H121 1.28, Si82 1.91, Si73 1.91, Si83 2.04", "H121": "C85 1.28"}, "bader_charges_e": {"Si83": 2.66, "C85": -1.81, "H121": -0.09}, "moments_muB": {"cell": 1.0, "H121": 0.26, "Si83": 0.15, "H109": 0.11}, "gap_eV": {"r²SCAN+rVV10": 0.71, "HSE06-D3(BJ)": 1.03}, "dipole_e_Å": 1.07}, {"state": "the path's end", "is": "a minimum", "energy_eV": 0.38, "lengths_Å": {"C85–H121": 1.09, "C85–Si83": 2.71}, "stiff_vibrations_per_cm": [1410, 2868, 3007, 3007, 3060], "bonded_neighbours_Å": {"Si83": "C71 1.84, C86 1.86, C95 1.86", "C85": "H121 1.09, H109 1.11, Si82 1.90, Si73 1.90", "H121": "C85 1.09"}, "bader_charges_e": {"Si83": 2.16, "C85": -1.35, "H121": -0.01}, "moments_muB": {"cell": 1.0, "Si83": 0.48}, "gap_eV": {"r²SCAN+rVV10": 1.23, "HSE06-D3(BJ)": 1.64}, "dipole_e_Å": 1.11}]}, "structures": {"about": "Positions in Å of the reacting groups and the atoms that hold them, with the vacuum along +z. The minima and saddles are r²SCAN+rVV10's. The slab is periodic in its plane, so two bonded atoms may be printed a cell apart.", "the path's start": "C71 -3.55 6.15 13.15; Si73 -0.89 4.61 15.04; Si82 -3.55 3.07 15.04; Si83 -3.55 6.15 15.04; C85 -2.66 4.61 15.63; C86 -2.66 7.69 15.63; C95 -5.33 6.15 15.63; H109 -2.66 4.61 16.74; H121 -3.56 6.20 18.18", "the saddle": "C71 -3.55 6.16 13.14; Si73 -0.88 4.59 15.05; Si82 -3.54 3.06 15.05; Si83 -3.55 6.16 15.03; C85 -2.62 4.54 15.83; C86 -2.66 7.67 15.63; C95 -5.32 6.14 15.63; H109 -2.29 3.96 16.75; H121 -3.08 5.34 16.71", "the path's end": "C71 -3.58 6.19 13.05; Si73 -0.86 4.56 15.15; Si82 -3.52 3.03 15.15; Si83 -3.61 6.25 14.89; C85 -2.42 4.19 16.17; C86 -2.66 7.68 15.62; C95 -5.32 6.14 15.62; H109 -2.05 3.54 16.99; H121 -2.90 5.03 16.67"}, "notes_on_the_results": {"doubts": ["It ends on a hexagonally stacked bilayer, which is one of this polytype's two sorts of terrace.", "Another proposed path, which might be lower, came to nothing in DFT. The etchant had already reacted where the path began."]}, "run_times": ["search for the step's paths with the learned potential PET-MAD and D3(BJ) (121 atoms): 4,470 s on 16 vCPUs (AMD EPYC).", "starts for a second search with the learned potential PET-MAD and D3(BJ) (121 atoms): 220 s on 8 vCPUs (AMD EPYC).", "searches for saddles and their ends with a learned potential, and not DFT (121 atoms): 18 s on one shared H100.", "single points on a second search's paths with the learned potential PET-MAD and D3(BJ) (121 atoms): 36 s on 4 vCPUs (Intel Xeon).", "search for the lowest product with the learned potential PET-MAD and D3(BJ) (121 atoms): 233 s on 16 vCPUs (AMD EPYC).", "first guesses at the step's saddles with the learned potential PET-MAD and D3(BJ) (121 atoms): 282 s on 16 vCPUs (AMD EPYC).", "relaxations with a learned potential, and not DFT (121 atoms): 24 s on one shared H100.", "checks of the proposed structures with the learned potential PET-MAD and D3(BJ) (121 atoms): 19 s on 8 vCPUs (AMD EPYC).", "search for open lines to the bond with the learned potential PET-MAD and D3(BJ) (121 atoms): 249 s on 16 vCPUs (AMD EPYC).", "search for an intact product with the learned potential PET-MAD and D3(BJ) (121 atoms): 331 s on 16 vCPUs (AMD EPYC).", "single points of a molecule or a capped cluster in HSE06-D3(BJ), ωB97M-V, r²SCAN+rVV10, in a triple-zeta basis, in PySCF, 5 runs (1 to 24 atoms): 7 to 348 s each on 8 vCPUs (AMD EPYC, Intel Xeon).", "CCSD(T) of a molecule or a capped cluster in a triple-zeta basis, with MP2 in a quadruple-zeta one, in PySCF, 4 runs (23 to 24 atoms): 283 to 2,447 s each on 16 vCPUs (AMD EPYC, Intel Xeon).", "CCSD(T) of a molecule or a capped cluster in a triple-zeta basis, with MP2 in a quadruple-zeta one, in PySCF (1 atoms): 4 s on 8 vCPUs (AMD EPYC)."]}